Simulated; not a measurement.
{"formula": "KPdPS4", "space_group": "P4_2/mnm", "property": "large polarons", "method": {"name": "r²SCAN+rVV10, by Fröhlich's model and Feynman's solution of it, from the band masses, the Born charges and the vibrations at Γ, with the response to a field in r²SCAN", "program": "dft", "known_error": "In our tests on six simple semiconductors and halides, the electrons' coupling lay within 20% of the value that follows from measurements in five (listed by Devreese, arXiv:cond-mat/0004497) and was half of it in CuCl (whose measured phonon we took from memory), and holes, edges of d or f bands and compounds of Pb, Bi or Po weren't tested."}, "notes": ["Masses are in electron masses, at the polar phonons' energy from each band edge, and α is the Fröhlich coupling. The model leaves out short-range forces, which can trap a carrier whatever its α.", "The remaining notes are on the crystal's structure and ground state.", "A real form can lie above another if it is made at high pressure or temperature. DFT can also misrank two forms, as r²SCAN puts rutile above anatase, and hcp Co above bcc.", "The gap in r²SCAN+rVV10 is typically 20 to 30% too narrow, by our tests."], "structure": {"cell": {"a": 8.573, "c": 10.378}, "sites": [["K", "4d", 0, 0.5, 0.25], ["Pd", "2a", 0, 0, 0], ["Pd", "2b", 0, 0, 0.5], ["P", "4f", 0.2492, 0.2492, 0], ["S", "8i", 0.2288, 0.4873, 0], ["S", "8j", 0.1426, 0.1426, 0.1524]], "relaxed_in": "r²SCAN+rVV10", "starting_structure": "a calculated one from the Materials Project"}, "values": {"electron_frohlich_coupling": 1.55, "electron_polaron_binding_meV": 42, "electron_polaron_mass_m_e": 1.0, "hole_frohlich_coupling": null, "hole_polaron_binding_meV": null, "hole_polaron_mass_m_e": null, "mean_longitudinal_polar_phonon_meV": 27}, "ground_state": {"method": "r²SCAN+rVV10", "program": "dft", "energy_above_hull_meV_per_atom": 8, "magnetic_order": "none"}, "notes_on_the_results": {"notes": ["ε∞ is 4.14 and ε₀ is 5.85, and 1/ε∞ − 1/ε₀, as a mean over directions, is 0.0701. The longitudinal polar modes that screen most lie between 11 and 75 meV. One mean stands for them only roughly.", "Electrons, at Γ: the conductivity mass is 0.74, and α uses ⟨√m⟩² = 0.82. Summed over the polar modes, α is 1.55, and with a mean phonon of 26 meV the length √(ħ/2mω) is 13.2 Å. The polaron is bound by 41.6 meV, and its mass is 1.0. With the band's anisotropy, the coupling is taken to add to the polaron's mass as α = 1.72 would in a round band. By direction and band, the masses run from about 0.54 to 2.5 or more, so one mass stands for them only roughly.", "Holes, at M: the conductivity mass is 2.7, and α uses ⟨√m⟩² = 4.7, over 2 bands. Summed over the polar modes, α is 3.67, and with a mean phonon of 27 meV the length √(ħ/2mω) is 5.5 Å. The polaron is bound by 103 meV, and its mass is 6.7. The bands' mixing, which is left out, would make the polaron heavier. By direction and band, the masses run from about 1.3 to 33 or more, so one mass stands for them only roughly. So heavy a carrier, with so short a length, may really be a small polaron, which this model doesn't describe. None of these numbers for the holes counts as a value, since in r²SCAN+rVV10 another valley at Γ, or a flat stretch of the band, lies within 0.05 eV of their edge, and the model leaves that out.", "The remaining notes are on the crystal's structure and ground state.", "The crystal lies 8 meV per atom above another structure of this formula, one from OQMD in space group I4/mcm."]}, "run_times": {"this_property": ["r²SCAN+rVV10 finite-difference Γ-point phonons with their ground state (28 atoms, 36 k-points): 2.8 min on 16 vCPUs (AMD EPYC).", "r²SCAN DFPT permittivity and Born charges with their ground state (28 atoms, 36 k-points, further k-points of its own for the field's response): 46 s on 16 vCPUs (AMD EPYC).", "r²SCAN+rVV10 single point with band energies, 4 runs (28 atoms, 3×3×3 k-mesh): from 7 s (bands at 3 k-points) to 21 s (bands at 49 k-points) on 16 vCPUs (AMD EPYC), summing to 53 s.", "Together these used 72 vCPU-minutes."]}}